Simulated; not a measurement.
{"formula": "Li2O", "space_group": "Fm-3m", "property": "lattice thermal conductivity", "of": {"temperature_K": 300}, "method": {"name": "the phonons' Boltzmann equation with three-phonon, four-phonon and isotope scattering, and wave-like tunnelling between branches, on forces from r²SCAN", "program": "The DFT code, phono3py 4.13 and FourPhonon 1.3, with our own scripts for the force constants", "known_error": "In our test of r²SCAN near 300 K on 44 crystals that are bonded in three dimensions, it lay typically 13% above single crystals' measured values and 50% above polycrystals', and one in ten was off by a factor of 2."}, "notes": ["The conductivity is a mean over directions, for the perfect lattice as it is at 0 K, whether or not that survives to this temperature.", "The force constants were fitted to the forces in 70 randomly displaced supercells, with Born charges found by perturbation theory with r²SCAN.", "The strongest bonds set the cubic forces' share, which says little of a loosely held atom.", "The carriers' medians are weighted by the heat that each mode carries, and that of the free path needn't be the product of the other two. These medians follow whichever modes still carry the heat, so more scattering can raise them.", "Branches are counted from the lowest at each wavevector.", "The phonons' mesh has 4,913 wavevectors, and a listed mode's share of the heat is that of all its equivalent wavevectors together. The modes nearest Γ also stand for the longer waves that the mesh misses, so their shares, and those of the lowest frequencies, depend on the mesh.", "Tunnelling between branches is in the conductivity, and is left out of the shares of the heat and of the medians.", "Wavevectors q are in the reciprocal axes of the conventional cell.", "The remaining notes are on the crystal's structure and ground state.", "The gap in r²SCAN is typically 20 to 30% too narrow, by our tests."], "values": {"conductivity_W_per_m_K": 23, "isotopically_pure_conductivity_W_per_m_K": 23, "conductivity_in_100_nm_grains_W_per_m_K": 18, "frequency_below_which_heat_is_carried_in_100_nm_grains_cm-1": {"50%": 265, "90%": 452}, "percent_of_heat_by_the_lowest_three_branches_in_100_nm_grains": 82, "lattice_thermal_diffusivity_mm2_per_s": 6.3, "isochoric_heat_capacity_MJ_per_m3_K": 3.58, "heat_carriers": {"median_free_path_nm": 11, "median_speed_km_per_s": 5.7, "median_lifetime_ps": 1.9, "percent_of_heat_capacity_that_carries_half_the_heat": 4.5}, "frequency_below_which_heat_is_carried_cm-1": {"50%": 232, "90%": 431}, "percent_of_heat_by_frequency_cm-1": {"0 to 50": 7, "50 to 100": 12, "100 to 150": 10, "150 to 200": 12, "200 to 250": 13, "250 to 300": 15, "300 to 350": 11, "350 to 400": 8, "400 to 450": 5, "450 to 500": 4, "over 500": 4}, "percent_of_heat_by_branch": {"1": 18, "2": 35, "3": 32, "4": 4, "5": 3, "6": 4, "7 to 9": 4}, "modes_that_carry_the_most_heat": [{"branch": 3, "at": "q = (2/17, 0, 0)", "equivalent_wavevectors": 6, "frequency_cm-1": 88, "speed_km_per_s": 10, "lifetime_ps": 20, "percent_of_heat": 3.4}, {"branch": 2, "at": "q = (2/17, 2/17, 0)", "equivalent_wavevectors": 12, "frequency_cm-1": 83, "speed_km_per_s": 6.7, "lifetime_ps": 26, "percent_of_heat": 3.1}, {"branch": 1, "at": "q = (1/17, 1/17, 1/17)", "equivalent_wavevectors": 8, "frequency_cm-1": 48, "speed_km_per_s": 6.4, "lifetime_ps": 32, "percent_of_heat": 3.1}, {"branch": 2, "at": "q = (1/17, 1/17, 1/17)", "equivalent_wavevectors": 8, "frequency_cm-1": 48, "speed_km_per_s": 6.4, "lifetime_ps": 32, "percent_of_heat": 3.1}, {"branch": 2, "at": "q = (3/17, 3/17, 1/17)", "equivalent_wavevectors": 24, "frequency_cm-1": 125, "speed_km_per_s": 6.4, "lifetime_ps": 12, "percent_of_heat": 2.2}, {"branch": 3, "at": "q = (1/17, 1/17, 1/17)", "equivalent_wavevectors": 8, "frequency_cm-1": 67, "speed_km_per_s": 9.0, "lifetime_ps": 10, "percent_of_heat": 1.9}, {"branch": 3, "at": "q = (3/17, 1/17, 1/17)", "equivalent_wavevectors": 24, "frequency_cm-1": 138, "speed_km_per_s": 9.5, "lifetime_ps": 4.3, "percent_of_heat": 1.9}, {"branch": 2, "at": "q = (5/17, 3/17, 1/17)", "equivalent_wavevectors": 48, "frequency_cm-1": 161, "speed_km_per_s": 6.3, "lifetime_ps": 3.6, "percent_of_heat": 1.2}], "heat_capacity_weighted_anharmonic_linewidth_percent_of_frequency": 2.0, "cubic_forces_at_classical_thermal_displacements_percent_of_harmonic": 16, "four_phonon_percent_of_heat_carrying_phonons_scattering": 11, "tunnelling_percent_of_conductivity": 3}, "structure": {"cell": {"a": 4.573}, "sites": [["Li", "8c", 0.25, 0.25, 0.25], ["O", "4a", 0, 0, 0]], "relaxed_in": "r²SCAN", "starting_structure": "a calculated one from the Open Quantum Materials Database"}, "ground_state": {"method": "r²SCAN", "program": "dft", "energy_above_hull_meV_per_atom": 0, "magnetic_order": "none"}, "notes_on_the_results": {"notes": ["The conductivity would be 13% higher without four-phonon scattering, and 3% lower in the relaxation-time approximation.", "Our own correction for the longest sound waves, which phono3py's mesh samples poorly, gives 6% of the conductivity.", "The grains' walls are taken to scatter every phonon. The conductivity in grains includes 0.60 W/(m K) of tunnelling, which was calculated again with the walls' scattering added to the modes' widths.", "By the fitted force constants, the lowest optical mode at Γ is 459 cm⁻¹, with 54% of its kinetic energy on Li and 46% on O; and the lowest mode of the waves that double the cell, at X, is 248 cm⁻¹, moving the atoms mostly along the wavevector, with 100% of its kinetic energy on Li. A mode can be low because its atoms are heavy, so these shares needn't show which atom is held most loosely.", "A separate calculation of its harmonic spectrum, by frozen waves, found no imaginary mode at its own wavevectors.", "The remaining notes are on the crystal's structure and ground state.", "The crystal's relaxation began in space group Pnnm with 6 atoms in the primitive cell, and ended within 0.03 Å of the higher symmetry of space group Fm-3m."]}, "run_times": {"this_property": ["Drawing of randomly displaced supercells: 1 s on 4 vCPUs (Intel Xeon).", "r²SCAN single point, 74 runs: from 4 s (18 atoms, 16 k-points) to 8 s (30 atoms, 24 k-points) on 4 vCPUs (AMD EPYC), summing to 7.0 min.", "r²SCAN DFPT permittivity and Born charges with their ground state (3 atoms, 7×7×7 k-mesh, further k-points of its own for the field's response): 7 s on 4 vCPUs (AMD EPYC).", "phono3py and FourPhonon, phonon Boltzmann transport with three-phonon scattering and randomly sampled four-phonon processes, after a fit of force constants to given forces (3 atoms, 4,913 three-phonon q-points): 2.1 min on 16 vCPUs (AMD EPYC).", "Together these used 62 vCPU-minutes."]}}